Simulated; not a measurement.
{"formula": "Co2NiPdAl4", "space_group": "R-3m", "property": "relaxed structure and formation energy", "method": {"name": "r²SCAN", "program": "dft", "known_error": "On magnetic metals in our tests, it missed measured formation enthalpies by 0.08 eV per atom and volumes by 2% on average. Its competing phases and elements may have used any of our builds. Put on one zero, their energies agreed within 0.13 meV per atom in nine of ten, but about one magnetic run in fifty ended in another state."}, "notes": ["A learned potential took the relaxation's first steps, and DFT finished it. No distortion of lower symmetry was looked for, except any that an order of spins or orbitals brings, so the crystal may be unstable against one.", "The hull is built from a list of measured and predicted phases of these elements, in the same method. Most of those were relaxed by a learned potential and then loosely by DFT, which in a few left the potential's cell as it was.", "In our tests the cohesive energies of 22 transition metals missed by 0.4 eV per atom on average, and a compound carries its elements' errors in proportion.", "The states at the Fermi level are averaged over about 0.1 eV.", "A label such as Al1 counts that element's sites, in the structure's order.", "Our list of phases has no other structure of this formula, so none was compared.", "r²SCAN puts the magnetic metals Cr, Fe and Co too low in energy beside many of their compounds, so one that has been made can seem unstable, most of all where that element is among its competing phases. In our tests, the formation energies of CoSb, Co₂P, Zr₂Co, HfCo₂, FeGe, FeSi and Cr₃Si lay about 0.1 to 0.2 eV per atom above measured ones, but those of Pt's alloys with Cr or Fe (CrPt₃, FePt, FePt₃ and Fe₃Pt) lay about as far below.", "r²SCAN can give a metal moments that are too large, or that the real one lacks, and can choose the wrong order."], "values": {"formation_energy_eV_per_atom": -0.637, "energy_above_hull_meV_per_atom": 35, "cohesive_energy_eV_per_atom": 4.71, "band_gap_eV": 0.0, "states_at_fermi_level_per_eV_per_atom": 0.21, "unenhanced_sommerfeld_coefficient_mJ_per_K2_per_mol_of_atoms": 0.49, "density_g_per_cm3": 6.55, "volume_Å3_per_atom": 12.38, "magnetic_order": "ferromagnetic", "kind_of_order_is_decided_in_this_method": true, "net_moment_μB_per_formula_unit": 2.45, "dimensions_of_bonding": 3, "is_polar": false, "nearest_neighbours_Å": {"Co–Al": 2.46, "Ni–Al": 2.46, "Pd–Al": 2.55}, "neighbours": {"Co": "8 Al at 2.46 to 2.61 Å, 3 Ni at 2.91 Å and 3 Pd at 2.92 Å", "Ni": "8 Al (2 at 2.46 and 6 at 2.51 Å) and 6 Co at 2.91 Å", "Pd": "8 Al (6 at 2.55 and 2 at 2.58 Å) and 6 Co at 2.92 Å", "Al1": "1 Ni at 2.46 Å, 4 Co (3 at 2.50 and 1 at 2.61 Å), 3 Pd at 2.55 Å and 3 Al at 2.91 Å", "Al2": "4 Co (1 at 2.46 and 3 at 2.54 Å), 3 Ni at 2.51 Å, 1 Pd at 2.58 Å and 6 Al (3 at 2.85 and 3 at 2.91 Å)"}, "lowest_mixture_of_other_formulas": [{"formula": "CoNiAl2", "space_group": "Fm-3m", "share_of_atoms": 0.5, "formation_energy_eV_per_atom": -0.613, "structure_is_by_analogy": true}, {"formula": "CoAl", "space_group": "Pm-3m", "share_of_atoms": 0.25, "formation_energy_eV_per_atom": -0.537, "structure_is_from": "the Materials Project"}, {"formula": "PdAl", "space_group": "P2_13", "share_of_atoms": 0.25, "formation_energy_eV_per_atom": -0.926, "structure_is_from": "the Materials Project"}], "energy_above_that_mixture_meV_per_atom": 35}, "structure": {"cell": {"a": 4.119, "c": 20.221}, "sites": [["Co", "6c", 0, 0, 0.2507], ["Ni", "3a", 0, 0, 0], ["Pd", "3b", 0, 0, 0.5], ["Al", "6c", 0, 0, 0.1216], ["Al", "6c", 0, 0, 0.3723]], "relaxed_in": "r²SCAN", "before_relaxation": {"source": "a calculated one from the Alexandria database", "space_group": "R-3m", "cell": {"a": 4.136, "c": 20.325}, "sites": [["Co", "6c", 0, 0, 0.2501], ["Ni", "3a", 0, 0, 0], ["Pd", "3b", 0, 0, 0.5], ["Al", "6c", 0, 0, 0.1209], ["Al", "6c", 0, 0, 0.3718]]}}, "notes_on_the_results": {"notes": ["The formation energy is relative to ferromagnetic fcc Co (lower in r²SCAN than its usual form), ferromagnetic fcc Ni, fcc Pd (ferromagnetic in r²SCAN, unlike the real metal; the moments lower that metal by about 10 meV per Pd atom) and fcc Al."]}, "run_times": {"relaxation_and_ground_state": ["The learned potential PET-OMat, first guess at the structure, which DFT may not use (8 atoms): 9 s on 4 vCPUs (AMD EPYC).", "r²SCAN single point, 9 runs: from 5 s (8 atoms, 392 k-points, light settings) to 20 s (8 atoms, 864 k-points, spin-polarised) on 4 vCPUs (AMD EPYC), summing to 1.7 min.", "r²SCAN single point, 6 runs (spin-polarised): from 9 s (16 atoms, 196 k-points, light settings) to 21 s (16 atoms, 420 k-points) on 16 vCPUs (AMD EPYC), summing to 92 s.", "r²SCAN relaxation, 2 runs (spin-polarised, 5 steps): 11 s (8 atoms, 500 k-points) and 30 s (16 atoms, 420 k-points) on 16 vCPUs (AMD EPYC).", "r²SCAN single point with band energies (8 atoms, 864 k-points, bands at 213 k-points, spin-polarised): 9 s on 16 vCPUs (AMD EPYC).", "Together these used 45 vCPU-minutes."]}}